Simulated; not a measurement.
{"formula": "FeRu5Al4", "space_group": "P4/mmm", "property": "band gap", "method": {"name": "HSE06, without phonons or spin–orbit coupling", "program": "our DFT code", "known_error": "In our tests HSE06 closed several narrow gaps, of up to 0.3 eV, and an optical one of 0.75 eV. A zero can also be false where the real crystal has a lower symmetry."}, "notes": ["The remaining notes are on the crystal's structure and ground state.", "r²SCAN puts the magnetic metals Cr, Fe and Co too low in energy beside many of their compounds, so one that has been made can seem unstable, most of all where that element is among its competing phases.", "r²SCAN can give a metal moments that are too large, or that the real one lacks, and can choose the wrong order."], "values": {"band_gap_eV": 0.0}, "structure": {"cell": {"a": 2.973, "c": 14.917}, "sites": [["Fe", "1a", 0, 0, 0], ["Ru", "1d", 0.5, 0.5, 0.5], ["Ru", "2h", 0.5, 0.5, 0.0976], ["Ru", "2h", 0.5, 0.5, 0.2994], ["Al", "2g", 0, 0, 0.2014], ["Al", "2g", 0, 0, 0.4]], "relaxed_in": "r²SCAN", "starting_structure": "a calculated one from the Alexandria database"}, "ground_state": {"method": "r²SCAN", "program": "our DFT code", "energy_above_hull_meV_per_atom": 25, "band_gap_eV": 0.0, "magnetic_order": "antiferromagnetic"}, "repeats": [{"of": "relaxation and ground state", "report": ["VASP relaxed FeRu₅Al₄ again in r²SCAN, from our DFT code's structure but with its own starting spins, with VASP's own PAW files and energies of the elements. Our DFT code's values are in brackets.", "It has space group P4/mmm, with a = 2.974 Å (2.973 Å), c = 14.898 Å (14.917 Å), and no atom shifted by more than 0.002 Å within the cell.", "Formation energy: −0.572 eV per atom (−0.571).", "Volume: 13.17 Å³ per atom (13.19).", "Gap in HSE06: 0.00 eV (0.00).", "Gap in r²SCAN: 0.00 eV (0.00).", "Net moment: 0.00 μB per formula unit (0.00).", "Largest site moment: 3.06 μB (3.07).", "Magnetism: antiferromagnetic, with no net moment. Spins are opposed in half of the Fe–Fe pairs at 2.97 Å and in half at 4.21 Å. The spins form (110) layers 2.1 Å apart, two up and two down. The moments within atomic spheres, whose radii are about 0.4 of each atom's shortest bond and so grow with it, are Fe ±3.06, Ru2 ±0.19 μB.", "This is the lowest state found from eight collinear starts. On the structure relaxed from parallel spins, rougher runs with fewer k-points give the states these energies in meV per Fe, by the share of Fe–Fe pairs that are opposed: this order (half at 2.98 Å, half at 4.21 Å and none at 14.88 Å), −58; parallel, 0; none at 2.98 Å, none at 4.21 Å and all at 14.88 Å, +8.7; half at 2.98 Å, all at 4.21 Å and none at 14.88 Å, +56; all at 2.98 Å, none at 4.21 Å and none at 14.88 Å, +66. With each relaxed and with the full k-points, this state lies 30 meV per Fe below parallel spins. The list leaves out further states, from +63 up."], "run_times": {"this_calculation": ["The learned potential PET-OMat, finite-difference Hessian to precondition DFT's relaxation, 6 runs: from 10 s (20 atoms) to 15 s (40 atoms) on 4 vCPUs, summing to 74 s.", "Our DFT code, HSE06 single point with band energies (40 atoms, 2 k-points, bands at 3 k-points, spin-polarised): 25 s on 16 vCPUs (AMD EPYC)."]}}], "run_times": {"this_property": ["Our DFT code, HSE06 single point with band energies (40 atoms, 30 k-points, bands at 13 k-points, spin-polarised): 2.9 min on 32 vCPUs (AMD EPYC).", "Our DFT code, HSE06 single point (40 atoms, 30 k-points, spin-polarised): 83 s on 32 vCPUs (AMD EPYC).", "Together these used 2.3 vCPU-hours."]}}